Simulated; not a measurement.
{"formula": "Ba3Sr3As2P4", "space_group": "P-62m", "property": "Bader charges", "method": {"name": "r²SCAN+rVV10, with Bader's analysis of the density", "program": "our DFT code", "known_error": "In our tests on over 100 crystals, our DFT code's and VASP's mean charges of an element differed by 0.01 e in the median, and by about 0.3 e at most, in perchlorates, where our DFT code's match a calculation with all the electrons."}, "notes": ["A Bader charge is not an oxidation state: in a salt it's usually smaller, and in an alloy it also counts how the atoms share the space.", "Our own script averages the atoms' charges, and gives any maximum of the density on a bond between two like atoms of a non-metal or metalloid to those atoms."], "caution": "The crystal's structure or ground state is in some doubt; see the notes after the results.", "structure": {"cell": {"a": 8.29, "c": 6.335}, "sites": [["Ba", "3f", 0.368, 0, 0], ["Sr", "3g", 0.6878, 0, 0.5], ["As", "2e", 0, 0, 0.1983], ["P", "4h", "1/3", "2/3", 0.3199]], "relaxed_in": "r²SCAN+rVV10", "starting_structure": "a calculated one from the Open Quantum Materials Database"}, "values": {"mean_charges_e": {"Ba": 1.31, "Sr": 1.4, "As": -1.34, "P": -1.36}, "mean_basin_volumes_Å3": {"Ba": 29.8, "Sr": 21.0, "As": 40.0, "P": 36.1}}, "ground_state": {"method": "r²SCAN+rVV10", "program": "our DFT code", "energy_above_hull_meV_per_atom": 11, "magnetic_order": "none"}, "notes_on_the_results": {"notes": ["The remaining notes are on the crystal's structure and ground state.", "At its size, the gap in r²SCAN+rVV10 is typically 20 to 40% too narrow, by our tests, and can be under half the real one."]}, "run_times": {"this_property": ["Our DFT code, r²SCAN+rVV10 single point with Bader charges (12 atoms, 150 k-points): 30 s on 4 vCPUs (AMD EPYC)."]}}